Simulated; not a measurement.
{"formula": "Sc14ZrIn", "space_group": "Amm2", "property": "magnetic ground state among collinear orders", "method": {"name": "r²SCAN", "program": "dft", "known_error": "On metals with no moment on V to Ni or in an f shell in our tests, it told rightly whether a magnet has a net moment or is an antiferromagnet in 4 of 7, gave moments to 7 of 18 that have no magnetic order, and made weak magnets' moments several times too large. Its competing phases and elements may have used any of our builds. Put on one zero, their energies agreed within 0.13 meV per atom in nine of ten, but about one magnetic run in fifty ended in another state."}, "notes": ["The moments are spins alone, and a site's is that within a sphere whose radius is about 0.4 of its atom's shortest bond.", "A label such as Sc1 counts that element's sites, in the structure's order.", "r²SCAN can give a metal moments that are too large, or that the real one lacks, and can choose the wrong order."], "caution": "Some of these results are doubtful; see the notes after them.", "values": {"magnetic_order": "ferrimagnetic", "kind_of_order_is_decided_in_this_method": false, "net_moment_μB_per_formula_unit": 1.19, "magnetisation_T": 0.036, "site_moments_μB": {"Sc1": 0.03, "Sc2": 0.18, "Sc3": [0.35, 0.28], "Sc4": [-0.23, -0.26], "Sc5": 0.35, "Sc6": -0.27, "Sc7": [0.09, -0.05], "Zr": 0.15}, "spin_polarisation_at_fermi_level_percent": -6, "list_of_orders": [{"order": "the ground state's order (spins opposed in all of the Sc6–Zr pairs at 3.15 Å and none of the Sc3–Zr pairs at 3.42 Å)", "energy_meV_per_magnetic_atom": -0.3}, {"order": "spins opposed in all of the Sc3–Zr pairs at 3.42 Å (0.4 μB on only 2/5 of the Sc and 0.4 μB on Zr)", "energy_meV_per_magnetic_atom": 5.6}, {"order": "parallel spins (0.2 μB on only 1/10 of the Sc and no moment on Zr)", "energy_meV_per_magnetic_atom": 20}]}, "structure": {"cell": {"a": 10.024, "b": 7.69, "c": 10.149}, "sites": [["Sc", "2a", 0, 0, 0], ["Sc", "2a", 0, 0, 0.4464], ["Sc", "4c", 0.2284, 0, 0.2192], ["Sc", "4c", 0.2776, 0, 0.6538], ["Sc", "4d", 0, 0.2034, 0.719], ["Sc", "4e", 0.5, 0.2105, 0.1576], ["Sc", "8f", 0.2539, 0.2129, 0.9366], ["Zr", "2b", 0.5, 0, 0.4233], ["In", "2b", 0.5, 0, 0.8814]], "relaxed_in": "r²SCAN", "starting_structure": "a calculated one from the Alexandria database"}, "ground_state": {"method": "r²SCAN", "program": "dft", "energy_above_hull_meV_per_atom": 74}, "notes_on_the_results": {"notes": ["By their coarse meshes of k-points, the list's energies can be several meV off.", "The polarisation is averaged over about 0.1 eV, and is negative since it favours the minority spin.", "The magnetic order is undecided, since the lowest states are too close to rank with confidence. One of them has opposed spins and no net moment, and the values are for another. Spins are parallel out to 3.18 Å, and opposed in all of the Sc3–Sc6 pairs at 3.23 Å and in none of the Sc3–Sc5 pairs at 3.23 Å.", "This is the lowest state found from 67 collinear starts. The list's distances and energies, per magnetic atom, are from rougher runs with fewer k-points, on the structure relaxed from parallel spins. With the full k-points, and relaxed only where that promised a gain, the lowest of them no longer lies lower. Some spins of a parallel start turned over by themselves, so there is no relaxed parallel state to compare with. The list leaves out the state without moments, which lies at +26. The atoms that count as magnetic here are 64% of the Sc."]}}